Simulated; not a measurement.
{"formula": "Tl3Y3PaS8", "space_group": "R-3m", "property": "relaxed structure and formation energy", "method": {"name": "r²SCAN+rVV10", "program": "dft", "known_error": "On compounds of Pa to Cm in our tests, with or without rVV10, it missed over 50 measured formation enthalpies by 0.07 to 0.08 eV per atom and 147 volumes by 2.2% on average. Its competing phases and elements may have used any of our builds. Put on one zero, their energies agreed within 0.13 meV per atom in nine of ten, but about one magnetic run in fifty ended in another state."}, "notes": ["A learned potential took the relaxation's first steps, and DFT finished it. No distortion of lower symmetry was looked for, except any that an order of spins or orbitals brings, so the crystal may be unstable against one.", "The values with spin–orbit coupling rest on a further run, with no atom moved and the spins started along c. All the others leave it out. With Pa to Cm we haven't tested the coupling's effect on the formation energy against measurement, and it can differ much between functionals and between programs.", "The hull is built from a list of measured and predicted phases of these elements, in the same method. Most of those were relaxed by a learned potential and then loosely by DFT, which in a few left the potential's cell as it was.", "In our tests the cohesive energies of 22 transition metals missed by 0.4 eV per atom on average, and a compound carries its elements' errors in proportion.", "In our tests the cohesive energies of Th to Cm missed by up to 1 eV per atom.", "Without spin–orbit coupling, which lowers free atoms of Tl, Pb, Bi and Po, the cohesive energy is too high.", "A label such as S1 counts that element's sites, in the structure's order.", "Our list of phases has no other structure of this formula, so none was compared.", "Few compounds of Pa have been made, so a missing competing phase is likelier than usual.", "A partly filled 5f shell has several states in r²SCAN, and a calculation can end in one that is up to 0.1 eV per atom above the lowest, with another gap and another ranking of the magnetic orders.", "The moments on protactinium are the spins alone, without the orbital moment, which opposes the spin and is usually as large or larger. The real moments on protactinium, and their order, may be quite different, or they may vanish.", "Protactinium has no stable isotope, so this crystal is radioactive.", "Its gap is called direct or indirect in the zone of the magnetic cell, which is twice as large as the crystal's primitive cell and folds its bands. r²SCAN puts the filled 5f levels of protactinium too high and the empty ones too low, so the real gap may be much wider than r²SCAN's.", "Its band edges weren't searched for again with spin–orbit coupling, so its gap with that may be too wide. Its two gaps alone don't show whether spin–orbit coupling has inverted the bands.", "With spin–orbit coupling a gap in r²SCAN+rVV10 is usually too narrow, unless the bands are inverted, so it needn't be nearer the real one than the gap without.", "r²SCAN+rVV10 can choose the wrong magnetic order, or give one to a crystal that really has none."], "caution": "Some of these results are doubtful; see the notes after them.", "structure": {"cell": {"a": 8.011, "c": 22.397}, "sites": [["Tl", "9d", 0.5, 0, 0.5], ["Y", "9e", 0.5, 0, 0], ["Pa", "3a", 0, 0, 0], ["S", "6c", 0, 0, 0.2673], ["S", "18h", 0.1659, 0.8341, 0.0661]], "relaxed_in": "r²SCAN+rVV10", "before_relaxation": {"source": "a calculated one from the Alexandria database", "space_group": "R-3m", "cell": {"a": 8.06, "c": 22.792}, "sites": [["Tl", "9d", 0.5, 0, 0.5], ["Y", "9e", 0.5, 0, 0], ["Pa", "3a", 0, 0, 0], ["S", "6c", 0, 0, 0.2682], ["S", "18h", 0.1644, 0.8356, 0.0646]]}}, "values": {"formation_energy_eV_per_atom": -1.746, "energy_above_hull_meV_per_atom": 30, "cohesive_energy_eV_per_atom": 5.18, "band_gap_eV": 0.59, "gap_is_direct": false, "least_direct_gap_eV": 0.62, "density_g_per_cm3": 5.47, "volume_Å3_per_atom": 27.66, "magnetic_order": "antiferromagnetic", "kind_of_order_is_decided_in_this_method": false, "net_moment_μB_per_formula_unit": 0.0, "formation_energy_with_spin_orbit_eV_per_atom": -1.713, "band_gap_with_spin_orbit_eV": 0.39, "dimensions_of_bonding": 3, "is_polar": false, "nearest_neighbours_Å": {"Pa–S": 2.74, "Y–S": 2.74, "Tl–S": 3.22}, "neighbours": {"Tl": "6 S (4 at 3.22 and 2 at 3.23 Å) [TlS₆ octahedron, angles 76 to 104°]", "Y": "6 S (2 at 2.74 and 4 at 2.75 Å) [YS₆ octahedron, angles 86 to 94°]", "Pa": "6 S at 2.74 Å [PaS₆ octahedron, angles 86 to 94°]", "S1": "3 Y at 2.74 Å and 3 Tl at 3.23 Å", "S2": "1 Pa at 2.74 Å, 2 Y at 2.75 Å and 2 Tl at 3.22 Å"}, "lowest_mixture_of_other_formulas": [{"formula": "TlYS2", "space_group": "R-3m", "share_of_atoms": 0.8, "formation_energy_eV_per_atom": -1.736, "structure_is_from": "the Materials Project"}, {"formula": "PaS2", "space_group": "P-62m", "share_of_atoms": 0.2, "formation_energy_eV_per_atom": -1.935, "structure_is_by_analogy": true}], "energy_above_that_mixture_meV_per_atom": 30}, "notes_on_the_results": {"notes": ["Through its 6 S, Tl shares edges with 4 Tl, 4 Y and 2 Pa, and corners with 6 Y. Through its 6 S, Y shares edges with 4 Tl, 4 Y and 2 Pa, and corners with 6 Tl. Through its 6 S, Pa shares edges with 6 Tl and 6 Y.", "The formation energy is relative to hcp Tl, hcp Y (ferromagnetic in r²SCAN+rVV10, unlike the real metal; the moments lower that metal by about 40 meV per Y atom), tetragonal Pa and orthorhombic S₈.", "The magnetic order is undecided, since the lowest states are too close to rank with confidence. The spins lie 8.0 Å or more apart and hardly couple, so they would be paramagnetic at all but the lowest temperatures.", "The gap depends on the order: in r²SCAN+rVV10 and on the same k-points, another state, with a net moment of 1.0 μB per formula unit, has a gap that is 0.06 eV narrower."]}, "run_times": {"relaxation_and_ground_state": ["The learned potential PET-MAD, first guess at the structure, which DFT may not use (15 atoms): 15 s on 4 vCPUs (AMD EPYC).", "r²SCAN+rVV10 single point (15 atoms, 25 k-points, spin-polarised): 96 s on 4 vCPUs (Intel Xeon).", "r²SCAN+rVV10 single point, 5 runs (spin-polarised): from 21 s (15 atoms, 4×4×4 k-mesh, light settings) to 54 s (30 atoms, 32 k-points, light settings) on 16 vCPUs (Intel Xeon), summing to 3.1 min.", "r²SCAN+rVV10 relaxation, 4 runs (spin-polarised): from 84 s (15 atoms, 100 k-points, 2 steps) to 4.1 min (30 atoms, 64 k-points, 2 steps) on 16 vCPUs, summing to 11 min.", "r²SCAN+rVV10 single point (15 atoms, 4×4×4 k-mesh, light settings): 17 s on 4 vCPUs (Intel Xeon).", "r²SCAN+rVV10 single point with band energies, 3 runs (30 atoms, spin-polarised): from 75 s (18 k-points, bands at 13 k-points) to 3.5 min (64 k-points, bands at 85 k-points) on 16 vCPUs (Intel Xeon), summing to 7.0 min.", "r²SCAN+rVV10+SOC single point with band energies (30 atoms, 18 k-points, bands at 13 k-points): 2.2 min on 16 vCPUs (Intel Xeon).", "Together these used 6.4 vCPU-hours."]}}